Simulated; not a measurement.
{"formula": "Tl2PuF6", "space_group": "P4_2/mnm", "property": "relaxed structure and formation energy", "method": {"name": "r²SCAN", "program": "dft", "known_error": "On compounds of Pa to Cm in our tests, with or without rVV10, it missed over 50 measured formation enthalpies by 0.07 to 0.08 eV per atom and 147 volumes by 2.2% on average."}, "notes": ["A learned potential took the relaxation's first steps, and DFT finished it. No distortion of lower symmetry was looked for, except any that an order of spins or orbitals brings, so the crystal may be unstable against one.", "The values with spin–orbit coupling rest on a further run, with no atom moved and the spins started along c. All the others leave it out. With Pa to Cm we haven't tested the coupling's effect on the formation energy against measurement, and it can differ much between functionals and between programs.", "The hull is built from a list of measured and predicted phases of these elements, in the same method. Most of those were relaxed by a learned potential and then loosely by DFT, which in a few left the potential's cell as it was.", "In our tests the cohesive energies of Th to Cm missed by up to 1 eV per atom.", "Without spin–orbit coupling, which lowers free atoms of Tl, Pb, Bi and Po, the cohesive energy is too high.", "The density takes Pu's mass number as 244.", "A label such as F1 counts that element's sites, in the structure's order.", "The formation energy is relative to hcp Tl, distorted δ-Pu (not its usual form, antiferromagnetic in r²SCAN, unlike the real metal) and F₂ molecules.", "A partly filled 5f shell has several states in r²SCAN, and a calculation can end in one that is up to 0.1 eV per atom above the lowest, with another gap and another ranking of the magnetic orders.", "The moments on plutonium are the spins alone, without the orbital moment, which opposes the spin and is usually as large or larger. The real moments on plutonium, and their order, may be quite different, or they may vanish.", "Plutonium has no stable isotope, so this crystal is radioactive.", "r²SCAN can choose the wrong magnetic order, or give one to a crystal that really has none."], "caution": "Some of these results are doubtful; see the notes after them.", "structure": {"cell": {"a": 5.743, "c": 12.399}, "sites": [["Tl", "4e", 0, 0, 0.3348], ["Pu", "2a", 0, 0, 0], ["F", "4f", 0.2681, 0.2681, 0], ["F", "8j", 0.3255, 0.3255, 0.3686]], "relaxed_in": "r²SCAN", "before_relaxation": {"source": "a calculated one from the Alexandria database", "space_group": "P4_2/mnm", "cell": {"a": 5.888, "c": 12.294}, "sites": [["Tl", "4e", 0, 0, 0.3368], ["Pu", "2a", 0, 0, 0], ["F", "4f", 0.2608, 0.2608, 0], ["F", "8j", 0.3234, 0.3234, 0.3709]]}}, "values": {"formation_energy_eV_per_atom": -2.989, "energy_above_hull_meV_per_atom": 65, "cohesive_energy_eV_per_atom": 4.4, "band_gap_eV": 1.56, "gap_is_direct": true, "least_direct_gap_eV": 1.56, "density_g_per_cm3": 6.23, "volume_Å3_per_atom": 22.72, "magnetic_order": "ferromagnetic", "kind_of_order_is_decided_in_this_method": false, "net_moment_μB_per_formula_unit": 4.0, "formation_energy_with_spin_orbit_eV_per_atom": -2.964, "band_gap_with_spin_orbit_eV": 1.6, "dimensions_of_bonding": 3, "is_polar": false, "nearest_neighbours_Å": {"Pu–F": 2.16, "Tl–F": 2.68}, "neighbours": {"Tl": "6 F (2 at 2.68, 2 at 2.78 and 2 at 2.89 Å)", "Pu": "6 F (4 at 2.16 and 2 at 2.18 Å) [PuF₆ octahedron, angles 82 to 98°]", "F1": "1 Pu at 2.18 Å and 2 Tl at 2.78 Å", "F2": "1 Pu at 2.16 Å and 2 Tl at 2.68 and 2.89 Å"}, "lowest_mixture_of_other_formulas": [{"formula": "TlPuF5", "space_group": "P2_1/c", "share_of_atoms": 0.778, "formation_energy_eV_per_atom": -3.385, "structure_is_by_analogy": true}, {"formula": "TlF", "space_group": "Pbcm", "share_of_atoms": 0.222, "formation_energy_eV_per_atom": -1.882, "structure_is_from": "the Materials Project"}], "energy_above_that_mixture_meV_per_atom": 62}, "notes_on_the_results": {"notes": ["The lowest orders that were compared lie within 1 meV per magnetic atom of each other, so in this method the crystal would order only below about 10 K, if at all, unless other pairs of spins couple more strongly.", "Through its 6 F, Tl shares edges with 1 Tl and 1 Pu, and corners with 4 Tl (Tl–F–Tl 110°) and 4 Pu. Through its 6 F, Pu shares edges with 2 Tl, and corners with 8 Tl.", "The crystal lies 65 meV per atom above another structure of this formula, one built by analogy with a form of Tl₂NpF₆, in space group Cmcm. That structure has a formation energy of −3.054 eV per atom and 17.4 Å³ per atom, and is listed with 18 atoms in its primitive cell. On its own mesh of k-points, that structure's gap is 1.6 eV in r²SCAN (a full calculation may find another magnetic order, and a gap that differs by about 1 eV).", "The relaxed crystal is itself among the listed phases, one from Alexandria.", "The magnetic order is undecided, since the lowest states are too close to rank with confidence.", "The band gap is direct, at R. Both edges of the gap belong to the majority spin. The valence bands are as high at Γ, to within 0.01 eV. The conduction bands are as low at X, to within 0.01 eV. r²SCAN puts the filled 5f levels of plutonium too high and the empty ones too low, so the real gap may be much wider than r²SCAN's, as it was by 1.5 to 2 eV in our tests of three dioxides."]}, "run_times": {"relaxation_and_ground_state": ["The learned potential PET-OMat, first guess at the structure, which DFT may not use (18 atoms): 8 s on 4 vCPUs (Intel Xeon).", "r²SCAN single point, 4 runs (18 atoms, spin-polarised): from 33 s (32 k-points) to 58 s (32 k-points, light settings) on 4 vCPUs, summing to 3.1 min.", "r²SCAN single point, 3 runs (36 atoms, spin-polarised, light settings): from 26 s (18 k-points) to 38 s (16 k-points) on 16 vCPUs (Intel Xeon), summing to 94 s.", "r²SCAN relaxation, 5 runs (spin-polarised): from 49 s (18 atoms, 100 k-points, 2 steps) to 3.1 min (36 atoms, 64 k-points, 2 steps) on 16 vCPUs (Intel Xeon), summing to 8.2 min.", "r²SCAN single point with band energies, 3 runs (18 atoms, spin-polarised): from 20 s (16 k-points, bands at 13 k-points) to 65 s (128 k-points, bands at 24 k-points) on 16 vCPUs (Intel Xeon), summing to 2.2 min.", "r²SCAN+SOC single point with band energies (18 atoms, 16 k-points, bands at 13 k-points): 1.9 min on 16 vCPUs (Intel Xeon).", "Together these used 3.9 vCPU-hours."]}}